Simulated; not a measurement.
{"series": "the passivants of one O vacancy (at O75, a vacancy of O) in a stack of amorphous Al₂O₃ on amorphous InGaZnO₄, by the passivant", "what_changes": "the passivant", "about": "These values are gathered from the members' own records, and the series may have further members that aren't given here. A pair of members is compared in the methods that have both. The methods disagree on it if two put it in opposite orders, each by more than any stated margin, and it's otherwise too close to tell if one is within that margin. Signs are counted likewise. A percentage is null where the mean size is within the margin. Agreement between methods doesn't show that they're right.", "quantities": [{"quantity": "the binding energy against the free atoms or radicals, in eV, with the Fermi level at mid-gap in amorphous InGaZnO₄", "methods_and_checks": ["Plane-wave PAW DFT, with waves that fade out about a cutoff of 510 eV and end at 561, the one k-point (¼, ¼, ¼) and 0.01 eV of Gaussian smearing. The meta-GGA r²SCAN and the screened hybrid HSE06 each relaxed all the atoms, at a fixed lattice. The learned potential PET-MAD proposed the forms. Each defect is in its lowest held charge, and a group such as OH is whole unless a note says otherwise. A layer's band edges are calculated apart, in the same functional on a k-mesh, and lined up by the potential at its inner atoms. They are the bulk material's, and lack a thin layer's confinement, though a monolayer's are those of the lone sheet. A crystal's have r²SCAN's shift from spin–orbit coupling, which nothing else has, and a glass's lie in the tails of its bands. Against 10 measured activation energies of H₂'s reaction with dangling bonds and of the H's loss, with zero-point terms, HSE06 was 0.35 eV off on average (16% of their size). That missed our marks, but beat predicting no change between like cases. The others' mean misses were: HISS 0.36 eV (17%), r²SCAN 0.39 eV (18%). At the Si and Ge of a channel, its barriers counted from H₂ in the gas were on average 0.33 eV too low (21%), and its energies to free an H atom 0.48 eV too high (18%). Some of the measured barriers count from H₂ dissolved in the oxide, which could move that first error by 0.1 eV (6%) either way. Those are all in Si, SiGe, SiC or SiO₂, and no other material's, passivant's or step's energy was checked. r²SCAN's anharmonic X–H stretches were on average 2.6% from 12 measured ones, some of them on free surfaces. That failed our check, as it did no better between like cases than predicting no change. Against 10 measured levels of dangling bonds at Si and SiC under SiO₂, HSE06 was 0.58 eV off on average (28% of the gap). That failed our check, as it did no better between like cases than predicting no change. On Si its +1/0 levels were on average 0.31 eV too low (28%), and its 0/−1 levels 0.13 eV too high (12%). On SiC those of a C adatom over a second-layer C, which may not be the measured centre, were 2.01 eV too high (62%). Against 46 measured levels of main-group defects in bulk crystals, placed in the middle of such stacks' channels, HSE06 gave a value for 43, and was 0.13 eV off on average (7% of the gap). That missed our marks, but beat predicting no change between like cases. Against 24 measured levels of transition metals placed likewise, HSE06 was 0.18 eV off on average (13% of the gap). That passed our check. Against 9 measured levels in insulators, which are less surely assigned, HSE06 gave a value for 7, and was 0.54 eV off on average (8% of the insulator's calculated gap), mostly too low. That missed our marks, but beat predicting no change between like cases. Against 36 measured valence offsets at insulators, HSE06 was 0.73 eV off on average (36% of their size), mostly too low. That missed our marks, but beat predicting no change between like cases. HSE06's isotropic hyperfine couplings were a median of 22% from 9 measured ones. That missed our marks, but beat predicting no change between like cases. For amorphous Al₂O₃ on amorphous InGaZnO₄, the HSE06 barrier for holes from amorphous InGaZnO₄ into amorphous Al₂O₃, as a mean over its interfaces, is 1.21 eV (127%) under one laboratory's measurement, and has the opposite sign, so which side's band edge is the higher is probably wrong here."], "members": [{"member": "2 F", "note": "At mid-gap HSE06 has the charge +2 when bare, and 0 with the passivant. Bare: In HSE06's charge +2 every held start rebonded, so that the defect left the site at which it was made, or spread into the glass. A level to a charge that stayed includes that rearrangement, which needn't be undone when the carrier returns.", "HSE06": 5.28, "HISS": 5.64, "r²SCAN": 6.52}, {"member": "2 H", "note": "At mid-gap HSE06 has the charge +2 when bare, and +4 with the passivant. In HSE06's charge +4 the passivant has left the vacancy's neighbours, and bonds only to O258 and O227. That charge's energies and levels are those of the open vacancy with the passivant beside it. Bare: In HSE06's charge +2 every held start rebonded, so that the defect left the site at which it was made, or spread into the glass. A level to a charge that stayed includes that rearrangement, which needn't be undone when the carrier returns. With the passivant: In HSE06 these atoms have left their sites in the clean stack, by up to 1.5 Å: in charge +2, In30. The energies and levels of such a charge include that rearrangement. With the passivant: In charge +2 the atoms ended in different forms in HSE06 and r²SCAN, so part of their difference is one of structure.", "HSE06": 7.39, "HISS": 7.71, "r²SCAN": 6.71}, {"member": "Cl", "note": "At mid-gap HSE06 has the charge +2 when bare, and +1 with the passivant. Bare: In HSE06's charge +2 every held start rebonded, so that the defect left the site at which it was made, or spread into the glass. A level to a charge that stayed includes that rearrangement, which needn't be undone when the carrier returns. With the passivant: In HSE06 these atoms have left their sites in the clean stack, by up to 1.9 Å: in charge +3, +2 and +1, Cl271. The energies and levels of such a charge include that rearrangement. With the passivant: In HSE06's charge +3, +2 and +1 the stack has rebonded well beyond the defect, and an atom over 5 Å away has moved by over 1 Å. Its energy and levels include that rearrangement."}, {"member": "F", "note": "At mid-gap HSE06 has the charge +2 when bare, and +1 with the passivant. Bare: In HSE06's charge +2 every held start rebonded, so that the defect left the site at which it was made, or spread into the glass. A level to a charge that stayed includes that rearrangement, which needn't be undone when the carrier returns.", "HSE06": 2.8, "HISS": 2.97, "r²SCAN": 3.4}, {"member": "H", "note": "At mid-gap HSE06 has the charge +2 when bare, and +3 with the passivant. In HSE06's charge +3 the passivant has left the vacancy's neighbours, and bonds only to O206. The vacancy has itself moved or spread, so that charge's energies and levels include a rearrangement, which the bare defect's may lack. Bare: In HSE06's charge +2 every held start rebonded, so that the defect left the site at which it was made, or spread into the glass. A level to a charge that stayed includes that rearrangement, which needn't be undone when the carrier returns. With the passivant: In HSE06 these atoms have left their sites in the clean stack, by up to 2.2 Å: in charge +3, In30, O237 and O243. The energies and levels of such a charge include that rearrangement. With the passivant: In HSE06's charge +3 the stack has rebonded well beyond the defect, and an atom over 5 Å away has moved by over 1 Å. Its energy and levels include that rearrangement.", "HSE06": 4.2, "HISS": 4.6, "r²SCAN": 3.71}, {"member": "H and F", "note": "At mid-gap HSE06 has the charge +2 when bare, and +2 with the passivant. Bare: In HSE06's charge +2 every held start rebonded, so that the defect left the site at which it was made, or spread into the glass. A level to a charge that stayed includes that rearrangement, which needn't be undone when the carrier returns.", "HSE06": 6.75, "HISS": 7.04, "r²SCAN": 7.02}, {"member": "N", "note": "At mid-gap HSE06 has the charge +2 when bare, and +5 with the passivant. In HSE06's charge +5 the passivant has left the vacancy's neighbours, and bonds only to O224 and O258. That charge's energies and levels are those of the open vacancy with the passivant beside it. In HSE06's charge +4, +2 and +1 the passivated vacancy has moved or spread, by the test that the bare one has. Such a charge's energies and levels include that rearrangement. Bare: In HSE06's charge +2 every held start rebonded, so that the defect left the site at which it was made, or spread into the glass. A level to a charge that stayed includes that rearrangement, which needn't be undone when the carrier returns. With the passivant: In HSE06 these atoms have left their sites in the clean stack, by up to 2.1 Å: in charge +5, O224 and O258; in charge +4, N271, O224 and O258; in charge +3, +2 and +1, N271, Zn41 and O224. The energies and levels of such a charge include that rearrangement. With the passivant: In HSE06's charge +5 the stack has rebonded well beyond the defect, and an atom over 5 Å away has moved by over 1 Å. Its energy and levels include that rearrangement. With the passivant: In HSE06 the far atoms' potential fits the model of charge +5 poorly, so its correction is less sure. "}, {"member": "NH", "note": "At mid-gap HSE06 has the charge +2 when bare, and +4 with the passivant. In HSE06's charge +6 the group has come apart, as H272 has left it. In HSE06's charge +5 the group has come apart, as H272 has left it. In HSE06's charge +4 the group has come apart, as H272 has left it. In HSE06's charge +3 the group has come apart, as H272 has left it. In HSE06's charge +2 the group has come apart, as H272 has left it. In HSE06's charge +6 the passivated vacancy has moved or spread, by the test that the bare one has. Such a charge's energies and levels include that rearrangement. Bare: In HSE06's charge +2 every held start rebonded, so that the defect left the site at which it was made, or spread into the glass. A level to a charge that stayed includes that rearrangement, which needn't be undone when the carrier returns. With the passivant: In HSE06 these atoms have left their sites in the clean stack, by up to 2.3 Å: in charge +6, N271, Ga17, Zn53, Zn60 and O242; in charge +5, N271, Ga17, Zn53 and Zn60; in charge +4, +3 and +2, Ga17, Zn53 and Zn60. The energies and levels of such a charge include that rearrangement. With the passivant: In charge +3 and +2 the atoms ended in different forms in HSE06 and r²SCAN, so part of their difference is one of structure. With the passivant: In HSE06's charge +6, +5, +4, +3 and +2 the stack has rebonded well beyond the defect, and an atom over 5 Å away has moved by over 1 Å. Its energy and levels include that rearrangement. With the passivant: In HSE06 the far atoms' potential fits the model of charge +6 poorly, so its correction is less sure. "}, {"member": "S", "note": "At mid-gap HSE06 has the charge +2 when bare, and +6 with the passivant. In HSE06's charge +6 the passivated vacancy has moved or spread, by the test that the bare one has. Such a charge's energies and levels include that rearrangement. Bare: In HSE06's charge +2 every held start rebonded, so that the defect left the site at which it was made, or spread into the glass. A level to a charge that stayed includes that rearrangement, which needn't be undone when the carrier returns. With the passivant: In HSE06 these atoms have left their sites in the clean stack, by up to 2.0 Å: in charge +6, S271, Ga6, Zn47, Zn58, O85 and O243; in charge +3 and +2, S271. The energies and levels of such a charge include that rearrangement. With the passivant: In charge +1 the atoms ended in different forms in HSE06 and r²SCAN, so part of their difference is one of structure. With the passivant: In HSE06's charge +6 the stack has rebonded well beyond the defect, and an atom over 5 Å away has moved by over 1 Å. Its energy and levels include that rearrangement. With the passivant: In HSE06 the far atoms' potential fits the model of charge +6 poorly, so its correction is less sure.", "HSE06": 3.69, "HISS": 4.31, "r²SCAN": 2.25}]}, {"quantity": "the energy that passivation takes up, in eV, with atoms exchanged with their elements and the Fermi level at mid-gap in amorphous InGaZnO₄", "methods_and_checks": ["Plane-wave PAW DFT, with waves that fade out about a cutoff of 510 eV and end at 561, the one k-point (¼, ¼, ¼) and 0.01 eV of Gaussian smearing. The meta-GGA r²SCAN and the screened hybrid HSE06 each relaxed all the atoms, at a fixed lattice. The learned potential PET-MAD proposed the forms. Each defect is in its lowest held charge, and a group such as OH is whole unless a note says otherwise. A layer's band edges are calculated apart, in the same functional on a k-mesh, and lined up by the potential at its inner atoms. They are the bulk material's, and lack a thin layer's confinement, though a monolayer's are those of the lone sheet. A crystal's have r²SCAN's shift from spin–orbit coupling, which nothing else has, and a glass's lie in the tails of its bands. Against 10 measured activation energies of H₂'s reaction with dangling bonds and of the H's loss, with zero-point terms, HSE06 was 0.35 eV off on average (16% of their size). That missed our marks, but beat predicting no change between like cases. The others' mean misses were: HISS 0.36 eV (17%), r²SCAN 0.39 eV (18%). At the Si and Ge of a channel, its barriers counted from H₂ in the gas were on average 0.33 eV too low (21%), and its energies to free an H atom 0.48 eV too high (18%). Some of the measured barriers count from H₂ dissolved in the oxide, which could move that first error by 0.1 eV (6%) either way. Those are all in Si, SiGe, SiC or SiO₂, and no other material's, passivant's or step's energy was checked. r²SCAN's anharmonic X–H stretches were on average 2.6% from 12 measured ones, some of them on free surfaces. That failed our check, as it did no better between like cases than predicting no change. Against 10 measured levels of dangling bonds at Si and SiC under SiO₂, HSE06 was 0.58 eV off on average (28% of the gap). That failed our check, as it did no better between like cases than predicting no change. On Si its +1/0 levels were on average 0.31 eV too low (28%), and its 0/−1 levels 0.13 eV too high (12%). On SiC those of a C adatom over a second-layer C, which may not be the measured centre, were 2.01 eV too high (62%). Against 46 measured levels of main-group defects in bulk crystals, placed in the middle of such stacks' channels, HSE06 gave a value for 43, and was 0.13 eV off on average (7% of the gap). That missed our marks, but beat predicting no change between like cases. Against 24 measured levels of transition metals placed likewise, HSE06 was 0.18 eV off on average (13% of the gap). That passed our check. Against 9 measured levels in insulators, which are less surely assigned, HSE06 gave a value for 7, and was 0.54 eV off on average (8% of the insulator's calculated gap), mostly too low. That missed our marks, but beat predicting no change between like cases. Against 36 measured valence offsets at insulators, HSE06 was 0.73 eV off on average (36% of their size), mostly too low. That missed our marks, but beat predicting no change between like cases. HSE06's isotropic hyperfine couplings were a median of 22% from 9 measured ones. That missed our marks, but beat predicting no change between like cases. For amorphous Al₂O₃ on amorphous InGaZnO₄, the HSE06 barrier for holes from amorphous InGaZnO₄ into amorphous Al₂O₃, as a mean over its interfaces, is 1.21 eV (127%) under one laboratory's measurement, and has the opposite sign, so which side's band edge is the higher is probably wrong here."], "members": [{"member": "2 F", "note": "At mid-gap HSE06 has the charge +2 when bare, and 0 with the passivant. Bare: In HSE06's charge +2 every held start rebonded, so that the defect left the site at which it was made, or spread into the glass. A level to a charge that stayed includes that rearrangement, which needn't be undone when the carrier returns.", "HSE06": -3.73, "HISS": -4.35, "r²SCAN": -4.8}, {"member": "2 H", "note": "At mid-gap HSE06 has the charge +2 when bare, and +4 with the passivant. In HSE06's charge +4 the passivant has left the vacancy's neighbours, and bonds only to O258 and O227. That charge's energies and levels are those of the open vacancy with the passivant beside it. Bare: In HSE06's charge +2 every held start rebonded, so that the defect left the site at which it was made, or spread into the glass. A level to a charge that stayed includes that rearrangement, which needn't be undone when the carrier returns. With the passivant: In HSE06 these atoms have left their sites in the clean stack, by up to 1.5 Å: in charge +2, In30. The energies and levels of such a charge include that rearrangement. With the passivant: In charge +2 the atoms ended in different forms in HSE06 and r²SCAN, so part of their difference is one of structure."}, {"member": "2 N in place of 2 O beside it", "note": "At mid-gap HSE06 has the charge +2 when bare, and +4 with the passivant. Bare: In HSE06's charge +2 every held start rebonded, so that the defect left the site at which it was made, or spread into the glass. A level to a charge that stayed includes that rearrangement, which needn't be undone when the carrier returns. With the passivant: In r²SCAN charge +6 lies 0.95 eV lower, by its relaxation alone, once the defect has moved to a site nearby, which isn't counted here. With the passivant: In r²SCAN charge +5 lies 0.15 eV lower, by its relaxation alone, once the defect has moved to a site nearby, which isn't counted here. With the passivant: In HSE06 these atoms have left their sites in the clean stack, by up to 3.7 Å: in charge +6, N271, N272, In21, In30, Zn56, Zn58, O87 and O265; in charge +5, N271, In21, In30, Zn56, Zn58, O87 and O265; in charge +4 and +3, N271, In21, In30, Zn58, O87 and O265; in charge +2, N271, In30, Zn58, O87 and O265; in charge +1 and 0, N271. The energies and levels of such a charge include that rearrangement. With the passivant: In HSE06's charge +6, +5, +4, +3 and +2 the stack has rebonded well beyond the defect, and an atom over 5 Å away has moved by over 1 Å. Its energy and levels include that rearrangement. With the passivant: In HSE06 the far atoms' potential fits the model of charge +6, +5, +4 and +3 poorly, so its correction is less sure.", "HSE06": 7.22, "HISS": 7.19, "r²SCAN": 7.91}, {"member": "Cl", "note": "At mid-gap HSE06 has the charge +2 when bare, and +1 with the passivant. Bare: In HSE06's charge +2 every held start rebonded, so that the defect left the site at which it was made, or spread into the glass. A level to a charge that stayed includes that rearrangement, which needn't be undone when the carrier returns. With the passivant: In HSE06 these atoms have left their sites in the clean stack, by up to 1.9 Å: in charge +3, +2 and +1, Cl271. The energies and levels of such a charge include that rearrangement. With the passivant: In HSE06's charge +3, +2 and +1 the stack has rebonded well beyond the defect, and an atom over 5 Å away has moved by over 1 Å. Its energy and levels include that rearrangement.", "HISS": 0.04}, {"member": "F", "note": "At mid-gap HSE06 has the charge +2 when bare, and +1 with the passivant. Bare: In HSE06's charge +2 every held start rebonded, so that the defect left the site at which it was made, or spread into the glass. A level to a charge that stayed includes that rearrangement, which needn't be undone when the carrier returns.", "HISS": -2.33, "r²SCAN": -2.54}, {"member": "H", "note": "At mid-gap HSE06 has the charge +2 when bare, and +3 with the passivant. In HSE06's charge +3 the passivant has left the vacancy's neighbours, and bonds only to O206. The vacancy has itself moved or spread, so that charge's energies and levels include a rearrangement, which the bare defect's may lack. Bare: In HSE06's charge +2 every held start rebonded, so that the defect left the site at which it was made, or spread into the glass. A level to a charge that stayed includes that rearrangement, which needn't be undone when the carrier returns. With the passivant: In HSE06 these atoms have left their sites in the clean stack, by up to 2.2 Å: in charge +3, In30, O237 and O243. The energies and levels of such a charge include that rearrangement. With the passivant: In HSE06's charge +3 the stack has rebonded well beyond the defect, and an atom over 5 Å away has moved by over 1 Å. Its energy and levels include that rearrangement.", "HSE06": -1.93, "HISS": -2.34, "r²SCAN": -1.38}, {"member": "H and F", "note": "At mid-gap HSE06 has the charge +2 when bare, and +2 with the passivant. Bare: In HSE06's charge +2 every held start rebonded, so that the defect left the site at which it was made, or spread into the glass. A level to a charge that stayed includes that rearrangement, which needn't be undone when the carrier returns.", "HSE06": -3.71, "HISS": -4.13, "r²SCAN": -3.83}, {"member": "N", "note": "At mid-gap HSE06 has the charge +2 when bare, and +5 with the passivant. In HSE06's charge +5 the passivant has left the vacancy's neighbours, and bonds only to O224 and O258. That charge's energies and levels are those of the open vacancy with the passivant beside it. In HSE06's charge +4, +2 and +1 the passivated vacancy has moved or spread, by the test that the bare one has. Such a charge's energies and levels include that rearrangement. Bare: In HSE06's charge +2 every held start rebonded, so that the defect left the site at which it was made, or spread into the glass. A level to a charge that stayed includes that rearrangement, which needn't be undone when the carrier returns. With the passivant: In HSE06 these atoms have left their sites in the clean stack, by up to 2.1 Å: in charge +5, O224 and O258; in charge +4, N271, O224 and O258; in charge +3, +2 and +1, N271, Zn41 and O224. The energies and levels of such a charge include that rearrangement. With the passivant: In HSE06's charge +5 the stack has rebonded well beyond the defect, and an atom over 5 Å away has moved by over 1 Å. Its energy and levels include that rearrangement. With the passivant: In HSE06 the far atoms' potential fits the model of charge +5 poorly, so its correction is less sure. "}, {"member": "NH", "note": "At mid-gap HSE06 has the charge +2 when bare, and +4 with the passivant. In HSE06's charge +6 the group has come apart, as H272 has left it. In HSE06's charge +5 the group has come apart, as H272 has left it. In HSE06's charge +4 the group has come apart, as H272 has left it. In HSE06's charge +3 the group has come apart, as H272 has left it. In HSE06's charge +2 the group has come apart, as H272 has left it. In HSE06's charge +6 the passivated vacancy has moved or spread, by the test that the bare one has. Such a charge's energies and levels include that rearrangement. Bare: In HSE06's charge +2 every held start rebonded, so that the defect left the site at which it was made, or spread into the glass. A level to a charge that stayed includes that rearrangement, which needn't be undone when the carrier returns. With the passivant: In HSE06 these atoms have left their sites in the clean stack, by up to 2.3 Å: in charge +6, N271, Ga17, Zn53, Zn60 and O242; in charge +5, N271, Ga17, Zn53 and Zn60; in charge +4, +3 and +2, Ga17, Zn53 and Zn60. The energies and levels of such a charge include that rearrangement. With the passivant: In charge +3 and +2 the atoms ended in different forms in HSE06 and r²SCAN, so part of their difference is one of structure. With the passivant: In HSE06's charge +6, +5, +4, +3 and +2 the stack has rebonded well beyond the defect, and an atom over 5 Å away has moved by over 1 Å. Its energy and levels include that rearrangement. With the passivant: In HSE06 the far atoms' potential fits the model of charge +6 poorly, so its correction is less sure. "}, {"member": "S", "note": "At mid-gap HSE06 has the charge +2 when bare, and +6 with the passivant. In HSE06's charge +6 the passivated vacancy has moved or spread, by the test that the bare one has. Such a charge's energies and levels include that rearrangement. Bare: In HSE06's charge +2 every held start rebonded, so that the defect left the site at which it was made, or spread into the glass. A level to a charge that stayed includes that rearrangement, which needn't be undone when the carrier returns. With the passivant: In HSE06 these atoms have left their sites in the clean stack, by up to 2.0 Å: in charge +6, S271, Ga6, Zn47, Zn58, O85 and O243; in charge +3 and +2, S271. The energies and levels of such a charge include that rearrangement. With the passivant: In charge +1 the atoms ended in different forms in HSE06 and r²SCAN, so part of their difference is one of structure. With the passivant: In HSE06's charge +6 the stack has rebonded well beyond the defect, and an atom over 5 Å away has moved by over 1 Å. Its energy and levels include that rearrangement. With the passivant: In HSE06 the far atoms' potential fits the model of charge +6 poorly, so its correction is less sure.", "HISS": -1.62, "r²SCAN": 0.7}]}, {"quantity": "the level +6/+5 with the passivant, in eV over the valence edge of amorphous InGaZnO₄"}, {"quantity": "the level +5/+4 with the passivant, in eV over the valence edge of amorphous InGaZnO₄"}, {"quantity": "the level +4/+3 with the passivant, in eV over the valence edge of amorphous InGaZnO₄"}, {"quantity": "the level +3/+2 with the passivant, in eV over the valence edge of amorphous InGaZnO₄"}, {"quantity": "the level +2/+1 with the passivant, in eV over the valence edge of amorphous InGaZnO₄"}, {"quantity": "the level +1/0 with the passivant, in eV over the valence edge of amorphous InGaZnO₄"}]}